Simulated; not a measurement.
{"formula": "BaAc2NpN5", "space_group": "Immm", "property": "spin–orbit splittings at the band edges", "method": {"name": "r²SCAN with spin–orbit coupling", "program": "dft", "known_error": "In our tests on 11 semiconductors with no atom heavier than tellurium, r²SCAN's split-off energies were typically 5% under the measured ones (in Carrier and Wei, arXiv:cond-mat/0403409), while its gaps are usually too narrow, and its spin splittings have had only one test against measurement (Sakano et al., arXiv:1205.3005)."}, "notes": ["The bands, and so the gap, were made self-consistent with spin–orbit coupling, with no atom moved.", "The remaining notes are on the crystal's structure and ground state.", "With spin–orbit coupling a gap in r²SCAN is usually too narrow, so it needn't be nearer the real one than the gap without."], "caution": "The crystal's structure or ground state is in some doubt; see the notes after the results.", "values": {"r²SCAN_gap_without_the_coupling_eV": 0.35, "r²SCAN_gap_with_the_coupling_eV": 0.0}, "structure": {"cell": {"a": 4.232, "b": 6.399, "c": 12.32}, "sites": [["Ba", "2a", 0, 0, 0], ["Ac", "4j", 0.5, 0, 0.2809], ["Np", "2c", 0.5, 0.5, 0], ["N", "2d", 0.5, 0, 0.5], ["N", "8l", 0, 0.2236, 0.3722]], "relaxed_in": "r²SCAN", "starting_structure": "a calculated one from the Alexandria database"}, "ground_state": {"method": "r²SCAN", "program": "dft", "energy_above_hull_meV_per_atom": 69, "magnetic_order": "none"}, "notes_on_the_results": {"notes": ["With the coupling any gap is under 0.05 eV in this functional, so there are no band edges to tell of.", "HSE06 with the coupling keeps a gap, of 1.03 eV.", "The remaining notes are on the crystal's structure and ground state.", "In r²SCAN, a gap as narrow as this crystal's is often half the real one, or less.", "Spin–orbit coupling takes the ground state's density of states at the Fermi level from 0.00 to 0.80 per eV per atom."]}, "run_times": {"this_property": ["r²SCAN+SOC single point with band energies (9 atoms, 120 k-points, with a search for the band edges over many further k-points): 97 s on 16 vCPUs (Intel Xeon)."]}}